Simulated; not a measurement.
{"formula": "VRuPt2", "space_group": "Pmmn", "property": "magnetocrystalline anisotropy and orbital moments", "method": {"name": "r²SCAN with spin–orbit coupling, in the projected form, by second variation, summed by tetrahedra", "program": "dft", "known_error": "On 20 ferromagnetic metals in our tests, given their measured structures and orders, it had the measured easy direction for 16 and the anisotropy constant within a factor of two for 10, but another order can reverse its sign. r²SCAN has no unique form for spins that can tilt. On 60 random magnets with small cells, in the DFT code but with smearing, older PAW data and coarser k-meshes, the spin–orbit part in its multicollinear form, which we trust less, differed from the projected form's by a median of 21%, and had the other sign for 6. In the projected form, second variation came within 10% of self-consistent runs for 56 of the 58 of those that had both."}, "notes": ["With so heavy an element, second variation can be a third off a self-consistent result.", "The anisotropy is for 0 K, and includes the dipolar energy. We haven't tested the orbital moments against measurements.", "The remaining notes are on the crystal's structure and ground state.", "The magnetic orders were compared without spin–orbit coupling, which is strong on Ru, and can change which is lowest.", "r²SCAN can give a metal moments that are too large, or that the real one lacks, and can choose the wrong order."], "structure": {"origin_choice": 2, "cell": {"a": 4.36, "b": 5.407, "c": 4.84}, "sites": [["V", "2a", 0.25, 0.25, 0.1571], ["Ru", "2b", 0.25, 0.75, 0.1583], ["Pt", "4e", 0.25, 0.0007, 0.668]], "relaxed_in": "r²SCAN", "starting_structure": "a calculated one from the Alexandria database"}, "values": {"anisotropy_constant_MJ_per_m3": 2.81, "anisotropy_energy_meV_per_magnetic_atom": 0.5, "easy_axis": "c", "hard_axis": "a", "direction_is_clear_of_the_k_point_error": true, "spin_magnetisation_T": 0.13, "orbital_moments_μB": {"spins along c": {"V": 0.012, "Ru": 0.034, "Pt": 0.044}, "spins along b": {"V": -0.001, "Ru": 0.055, "Pt": 0.031}}}, "ground_state": {"method": "r²SCAN", "program": "dft", "energy_above_hull_meV_per_atom": 43, "magnetic_order": "ferrimagnetic"}, "notes_on_the_results": {"notes": ["In the calculated order, spins are opposed in all of the Ru–V pairs at 2.66 Å and in all at 2.70 Å. The real crystal's pattern can be another.", "Spin–orbit coupling is added to the collinear state by second variation. In r²SCAN the spin moments within atomic spheres are V −0.77, Ru 1.06, Pt 0.22 μB. The magnetic atoms are taken to be those of V and Ru.", "The easiest direction is c. Spins along b cost 0.50 meV per magnetic atom more, and along a, the hardest, 0.77. The barrier between the first two is K = 2.81 MJ/m³, to within about 0.16 from the k-points and how they are summed.", "In meV per magnetic atom, the energy along b less that along c is made of +0.48 from spin–orbit coupling in second variation with smearing, +0.02 from removing the smearing and +0.00 from the dipolar fields between the atoms (without a sample's shape). Half the change in each element's spin–orbit energy is V −0.03, Ru −0.20, Pt +0.76. That splits what two elements cause together equally between them, and would add up to the first part if second order were exact.", "Orbital moments are means over a site's atoms, projected on orthogonalised (Löwdin) atomic orbitals, in second variation, and positive where parallel to the atom's spin.", "The anisotropy field 2|K|/M would be 52.4 T and the hardness 13.96, but no field, magnetic hardness or energy product is given as a value where μ₀M is under 0.2 T.", "The dipolar part is summed over the spin density of the run without spin–orbit coupling. It leaves out each atom's field on itself, taking an atom to be all the points that lie nearest to it.", "In its projected form, r²SCAN sees the spin density only along the direction that is being tested, so a tilt of the spins away from that direction has no exchange field.", "The finest k-mesh has 12,150 points. The directions' energies are summed on it by tetrahedra, which have no smearing but converge more slowly with the k-mesh. The density, the spin and orbital moments and the elements' shares have a Gaussian smearing of 0.1 eV. The PAW data and the cutoff, of 627 eV, are the defaults of the DFT code."]}, "run_times": {"this_property": ["r²SCAN single point (8 atoms, 450 k-points, spin-polarised): 32 s on 4 vCPUs (Intel Xeon).", "NumPy and SciPy, dipolar sum over the spin density: 3 s on 4 vCPUs (Intel Xeon).", "r²SCAN single point with force-theorem magnetic anisotropy, continued from the converged state, 2 runs (8 atoms, 450 k-points, spin-polarised): 6.1 min (3,600-point k-mesh for the non-self-consistent bands) and 14 min (12,150-point k-mesh for the non-self-consistent bands) on 4 vCPUs (Intel Xeon).", "Together these used 82 vCPU-minutes."]}}